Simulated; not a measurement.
{"material": "Al0.75Sc0.25N with Gd on 8.33% of the cation sites, stress-free", "series": ["Wurtzites with 4 Gd on cation sites, in a cell of 48 formula units, stress-free: the host changes", "Al0.75Sc0.25N with 4 X on cation sites, in a cell of 48 formula units, stress-free: the element X changes", "Al0.75Sc0.25N with n Gd on cation sites, in a cell of 48 formula units, stress-free: the number n changes"], "method": "Plane-wave PAW DFT in our DFT code, with static nuclei, in a neutral periodic cell of 48 formula units, Al32Sc12Gd4N48. Structures were searched with the learned potential PET-MAD, which also proposed the steps, and relaxed on r²SCAN+rVV10's forces at the k-point (¼, ¼, ¼). Values in r²SCAN, PBEsol and LDA are each relaxed again in that functional, on its own lattice, and HSE06's are single points on the r²SCAN+rVV10 structures. Energies, gaps and charges are taken on four k-points that include Γ, after a search for lower electronic states, which also tries spin in the main method, and in the others if the gap is narrow. A gap is between the last filled and the first empty level there, a defect's included. The smooth cutoff is centred at 570 eV, or 510 eV in HSE06. The cell's size and c/a are free, and it keeps its hexagonal or cubic shape. The cations are in one fixed quasi-random arrangement. The 4f shell of Gd is held in the core. Coordinations are Hoppe's effective ones, with their weighted bond lengths. The layered structure is the wurtzite's own cell, relaxed with each column's mean buckling held at zero, so it needn't be a minimum. Rock salt and zinc blende have a quasi-random arrangement of their own. Two cells' levels are lined up by the mean electrostatic potential at their N atoms. There is no vibrational, surface or interface energy.", "known_errors": ["The checks against measurements give mean differences, for r²SCAN+rVV10 unless another method is named. Our marks were set beforehand. A value's is in brackets, and changes between compositions or stresses have to be within 50% of their size, with 80% going the right way.", "The lattice constant a, against AlScN and GaScN films: 0.8% off on 13 values (mark 1%); the changes are 31% off; 9 of 9 go the right way. This met our marks.", "The ratio c/a, against AlScN, AlBN, GaScN and ZnMgO films: 0.9% off on 20 values (mark 1.5%); the changes are 33% off; 12 of 12 go the right way. This met our marks.", "The HSE06 gap, against AlScN, AlBN, AlYN and ZnMgO films: 12% off on 13 values (mark 10%); the changes are 39% off; 7 of 8 go the right way. This missed our marks.", "The dopant's share past which rock salt is lower than wurtzite, against where it first appears in films: 33% off on 4 values (mark 25%). This missed our marks. It's 49% against 35 to 40% in AlScN, 37% against 58% in ZnMgO, and 19% against 30% in AlCrN.", "Other dopants weren't checked, nor the effects of vacancies or strain.", "VASP's r²SCAN+rVV10 differs by 1% on 7 energies (of 339 meV per formula unit on average).", "In undoped crystals, on 33 energies (of 350 meV per formula unit on average), the differences from the RPA are 3% for r²SCAN+rVV10, 5% for r²SCAN, 9% for PBEsol, 6% for LDA and 4% for HSE06.", "A doped cell's stress-free phases are searched twice, the second time harder. So a lower form may remain.", "Another quasi-random arrangement of the dopants changed 36 energies between phases by 5% on average, and 27 meV per formula unit at most."], "energy_over_the_wurtzite_phase_meV_per_formula_unit": {"layered hexagonal (held flat)": {"r²SCAN+rVV10": 140.3, "r²SCAN": 149.8, "PBEsol": 100.4, "LDA": 95.4, "HSE06": 137.3, "methods_agree_on_the_sign": "yes"}, "rock salt": {"r²SCAN+rVV10": 219.8, "r²SCAN": 264.0, "PBEsol": 136.2, "LDA": 120.2, "HSE06": 229.2, "methods_agree_on_the_sign": "yes"}, "zinc blende": {"r²SCAN+rVV10": 114.4, "r²SCAN": 113.2, "PBEsol": 107.7, "LDA": 111.4, "HSE06": 118.2, "methods_agree_on_the_sign": "yes"}}, "lowest_of_these": {"r²SCAN+rVV10": "wurtzite", "r²SCAN": "wurtzite", "PBEsol": "wurtzite", "LDA": "wurtzite", "HSE06": "wurtzite"}, "changes": {"from": "AlN with Sc on 25% of the cation sites, stress-free", "the layered hexagonal (held flat) phase's energy over the wurtzite phase's, in meV per formula unit": {"r²SCAN+rVV10": 28.7, "r²SCAN": 27.5, "PBEsol": 25.6, "LDA": 29.0, "HSE06": 27.6, "methods_agree_on_the_sign": "yes"}, "the rock salt phase's energy over the wurtzite phase's, in meV per formula unit": {"r²SCAN+rVV10": 62.1, "r²SCAN": 61.6, "PBEsol": 61.7, "LDA": 66.8, "HSE06": 68.9, "methods_agree_on_the_sign": "yes"}, "the zinc blende phase's energy over the wurtzite phase's, in meV per formula unit": {"r²SCAN+rVV10": 14.6, "r²SCAN": 14.3, "PBEsol": 14.3, "LDA": 14.9, "HSE06": 14.5, "methods_agree_on_the_sign": "yes"}, "the wurtzite phase's gap, in eV": {"r²SCAN+rVV10": -0.4, "r²SCAN": -0.41, "PBEsol": -0.35, "LDA": -0.36, "HSE06": -0.43, "methods_agree_on_the_sign": "yes"}, "the wurtzite phase's last filled and first empty levels, in eV": {"HSE06": [0.23, -0.2]}}, "phases": {"wurtzite": {"search": "PET-MAD relaxed 51 starts, of which 51 kept this phase, and r²SCAN+rVV10 refined 2.", "r²SCAN+rVV10": {"a_A": 3.285, "c_A": 5.051, "c_over_a": 1.538, "mean_u": 0.3943, "least_and_most_buckling_of_a_column_A": [0.28, 0.66], "volume_per_cation_site_A3": 23.6, "by_element": {"Al": {"coordination": 4.0, "bond_A": 1.91, "bader_charge_e": 2.49}, "Gd": {"coordination": 4.1, "bond_A": 2.232, "bader_charge_e": 1.86}, "Sc": {"coordination": 4.0, "bond_A": 2.086, "bader_charge_e": 1.88}, "N": {"coordination": 3.7, "bond_A": 1.951, "bader_charge_e": -2.29}}}, "r²SCAN": {"a_A": 3.288, "c_A": 5.066}, "PBEsol": {"a_A": 3.291, "c_A": 5.033}, "LDA": {"a_A": 3.266, "c_A": 4.984}, "gap_eV": {"r²SCAN+rVV10": 3.53, "r²SCAN": 3.56, "PBEsol": 3.08, "LDA": 3.04, "HSE06": 4.38}}, "layered hexagonal (held flat)": {"r²SCAN+rVV10": {"a_A": 3.457, "c_A": 4.364, "c_over_a": 1.262, "mean_u": 0.5, "least_and_most_buckling_of_a_column_A": [0.0, 0.0], "volume_per_cation_site_A3": 22.59, "by_element": {"Al": {"coordination": 4.4, "bond_A": 1.975, "bader_charge_e": 2.5}, "Gd": {"coordination": 4.8, "bond_A": 2.247, "bader_charge_e": 1.85}, "Sc": {"coordination": 4.7, "bond_A": 2.116, "bader_charge_e": 1.88}, "N": {"coordination": 4.3, "bond_A": 2.018, "bader_charge_e": -2.29}}}, "r²SCAN": {"a_A": 3.462, "c_A": 4.373}, "PBEsol": {"a_A": 3.463, "c_A": 4.347}, "LDA": {"a_A": 3.437, "c_A": 4.306}, "gap_eV": {"r²SCAN+rVV10": 1.87, "r²SCAN": 1.9, "PBEsol": 1.48, "LDA": 1.41, "HSE06": 2.66}, "last_filled_and_first_empty_levels'_shifts_from_the_wurtzite_phase_eV": {"HSE06": [1.15, -0.58]}}, "rock salt": {"search": "PET-MAD relaxed 51 starts, of which 51 kept this phase, and r²SCAN+rVV10 refined 2.", "r²SCAN+rVV10": {"a_A": 4.274, "volume_per_cation_site_A3": 19.52, "by_element": {"Al": {"coordination": 5.6, "bond_A": 2.072, "bader_charge_e": 2.52}, "Sc": {"coordination": 5.8, "bond_A": 2.177, "bader_charge_e": 1.89}, "Gd": {"coordination": 5.9, "bond_A": 2.292, "bader_charge_e": 1.86}, "N": {"coordination": 5.5, "bond_A": 2.106, "bader_charge_e": -2.31}}}, "r²SCAN": {"a_A": 4.282}, "PBEsol": {"a_A": 4.27}, "LDA": {"a_A": 4.235}, "gap_eV": {"r²SCAN+rVV10": 1.41, "r²SCAN": 1.46, "PBEsol": 0.95, "LDA": 0.86, "HSE06": 2.18}, "last_filled_and_first_empty_levels'_shifts_from_the_wurtzite_phase_eV": {"HSE06": [1.03, -1.18]}}, "zinc blende": {"search": "PET-MAD relaxed 51 starts, of which 51 kept this phase, and r²SCAN+rVV10 refined 2.", "r²SCAN+rVV10": {"a_A": 4.565, "volume_per_cation_site_A3": 23.79, "by_element": {"Al": {"coordination": 4.0, "bond_A": 1.916, "bader_charge_e": 2.48}, "Sc": {"coordination": 4.0, "bond_A": 2.074, "bader_charge_e": 1.86}, "Gd": {"coordination": 4.0, "bond_A": 2.232, "bader_charge_e": 1.84}, "N": {"coordination": 3.7, "bond_A": 1.956, "bader_charge_e": -2.27}}}, "r²SCAN": {"a_A": 4.573}, "PBEsol": {"a_A": 4.567}, "LDA": {"a_A": 4.529}, "gap_eV": {"r²SCAN+rVV10": 3.01, "r²SCAN": 3.04, "PBEsol": 2.61, "LDA": 2.6, "HSE06": 3.77}, "last_filled_and_first_empty_levels'_shifts_from_the_wurtzite_phase_eV": {"HSE06": [-0.07, -0.68]}}}, "r²SCAN+rVV10_structure_of_the_wurtzite_phase": {"cell_A": [[9.854, 0.0, 0.0], [0.0, 11.379, 0.0], [0.0, 0.0, 10.101]], "fractional_positions": {"Al": "0.0007 0.0030 0.0010; 0.1610 0.2471 0.0126; 0.9996 0.1589 0.2524; 0.1629 0.4038 0.2537; 0.9938 0.9976 0.5010; 0.1552 0.2448 0.4969; 0.9971 0.1503 0.7508; 0.0012 0.4918 0.0149; 0.1609 0.9249 0.2564; 0.9978 0.5025 0.5037; 0.1590 0.7550 0.5151; 0.9899 0.6716 0.7522; 0.1604 0.9196 0.7470; 0.3341 0.1732 0.2641; 0.5042 0.4084 0.2656; 0.5105 0.2451 0.5008; 0.3301 0.4942 0.0214; 0.5006 0.7609 0.9983; 0.5075 0.9257 0.2568; 0.5076 0.7575 0.5042; 0.5006 0.9168 0.7461; 0.8410 0.2395 0.0073; 0.6666 0.1616 0.2564; 0.6729 0.9973 0.5046; 0.8351 0.2351 0.4999; 0.6745 0.1546 0.7468; 0.8326 0.7619 0.9950; 0.8307 0.9273 0.2526; 0.6708 0.5065 0.5066; 0.8347 0.7546 0.5101; 0.6707 0.6862 0.7480; 0.8390 0.9175 0.7491", "Gd": "0.1712 0.4121 0.7557; 0.0019 0.6770 0.2451; 0.8359 0.4038 0.7398; 0.6625 0.5098 0.9885", "Sc": "0.1635 0.7530 0.9766; 0.3242 0.0006 0.0106; 0.4977 0.2481 0.9974; 0.3323 0.9944 0.4801; 0.3306 0.1563 0.7352; 0.4997 0.4155 0.7290; 0.3372 0.6799 0.2381; 0.3306 0.5027 0.4729; 0.3435 0.6722 0.7427; 0.6709 0.9960 0.9908; 0.8309 0.4050 0.2537; 0.6638 0.6787 0.2521", "N": "0.9998 0.0009 0.1923; 0.1652 0.2408 0.2025; 0.9977 0.1583 0.4384; 0.1472 0.4072 0.4454; 0.9988 0.9937 0.6886; 0.1473 0.2286 0.6809; 0.0022 0.1646 0.9447; 0.1668 0.4150 0.9802; 0.0078 0.4859 0.2007; 0.1796 0.7787 0.1772; 0.9983 0.6693 0.4666; 0.1449 0.9094 0.4426; 0.0029 0.5206 0.6879; 0.1534 0.7562 0.7105; 0.9798 0.6547 0.9504; 0.1541 0.9289 0.9324; 0.3336 0.0073 0.2294; 0.5022 0.2476 0.2100; 0.3337 0.1818 0.4536; 0.5186 0.4097 0.4565; 0.3313 0.9803 0.6886; 0.5182 0.2355 0.6888; 0.3168 0.1710 0.9447; 0.4712 0.4155 0.9357; 0.3345 0.4858 0.2193; 0.5020 0.7744 0.1849; 0.3319 0.6914 0.4535; 0.5205 0.9136 0.4424; 0.3395 0.5088 0.6716; 0.5153 0.7624 0.6885; 0.3487 0.6563 0.9626; 0.4895 0.9148 0.9333; 0.6657 0.0052 0.1993; 0.8332 0.2286 0.1963; 0.6694 0.1597 0.4445; 0.8323 0.4114 0.4706; 0.6688 0.9932 0.6982; 0.8371 0.2133 0.6823; 0.6815 0.1712 0.9346; 0.8524 0.4002 0.9681; 0.6538 0.4989 0.2112; 0.8216 0.7758 0.1807; 0.6714 0.6702 0.4577; 0.8331 0.9165 0.4442; 0.6620 0.5251 0.7014; 0.8352 0.7583 0.6968; 0.6665 0.7015 0.9368; 0.8521 0.9176 0.9356"}}, "run_times": ["one phase's search with PET-MAD, and its r²SCAN+rVV10 relaxations in our DFT code, 6 runs (96 atoms): 142 to 359 s each on 8 vCPUs (AMD EPYC, Intel Xeon).", "one route's r²SCAN+rVV10 relaxations and elastic bands in our DFT code, with starts and steps from PET-MAD (96 atoms): 1,712 s on 8 vCPUs (Intel Xeon).", "r²SCAN+rVV10 single points in our DFT code, with a search for lower electronic states and Bader charges (96 atoms): 2,026 s on 8 vCPUs (Intel Xeon).", "the phases, bands and saddle relaxed again in r²SCAN, in our DFT code, with steps from PET-MAD (96 atoms): 1,378 s on 8 vCPUs (Intel Xeon).", "r²SCAN single points in our DFT code, with a search for lower electronic states (96 atoms): 718 s on 8 vCPUs (Intel Xeon).", "the phases, bands and saddle relaxed again in PBEsol, in our DFT code, with steps from PET-MAD (96 atoms): 454 s on 8 vCPUs (Intel Xeon).", "PBEsol single points in our DFT code, with a search for lower electronic states (96 atoms): 220 s on 8 vCPUs (Intel Xeon).", "the phases, bands and saddle relaxed again in LDA, in our DFT code, with steps from PET-MAD (96 atoms): 962 s on 8 vCPUs (Intel Xeon).", "LDA single points in our DFT code, with a search for lower electronic states (96 atoms): 180 s on 8 vCPUs (Intel Xeon).", "HSE06 single points in our DFT code, with a search for lower electronic states (96 atoms): 1,380 s on 16 vCPUs (AMD EPYC)."]}